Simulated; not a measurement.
{"formula": "Fe2TiO5", "space_group": "Cmcm", "property": "Bader charges", "method": {"name": "r²SCAN+U (U = 2.5 eV on Fe and 1.4 eV on Ti), with Bader's analysis of the density", "program": "our DFT code", "known_error": "In our tests on over 100 crystals, our DFT code's and VASP's mean charges of an element differed by 0.01 e in the median, and by about 0.3 e at most, in perchlorates, where our DFT code's match a calculation with all the electrons."}, "notes": ["Sites are numbered by element in the order of the structure's list, and are given only where an element's atoms differ by 0.05 e or more.", "A Bader charge is not an oxidation state: in a salt it's usually smaller, and in an alloy it also counts how the atoms share the space.", "Our own script averages the atoms' charges, and gives any maximum of the density on a bond between two like atoms of a non-metal or metalloid to those atoms.", "The remaining notes are on the crystal's structure and ground state.", "A real form can lie above another if it is made at high pressure or temperature. DFT can also misrank two forms, as r²SCAN puts rutile above anatase, and hcp Co above bcc.", "In our tests on oxides, the gap in r²SCAN with a U missed measured ones by 0.5 eV on average, and was about as often too wide as too narrow.", "r²SCAN+U can choose the wrong magnetic order, or give one to a crystal that really has none."], "values": {"mean_charges_e": {"Fe": 1.94, "Ti": 2.39, "O": -1.25}, "charges_of_unlike_sites_e": {"O1": -1.28, "O2": -1.21, "O3": -1.28}, "mean_basin_volumes_Å3": {"Fe": 7.9, "Ti": 7.1, "O": 13.8}}, "structure": {"cell": {"a": 3.734, "b": 9.875, "c": 9.945}, "sites": [["Fe", "8f", 0, 0.14, 0.0623], ["Ti", "4c", 0, 0.8191, 0.25], ["O", "4c", 0, 0.2527, 0.25], ["O", "8f", 0, 0.0474, 0.6188], ["O", "8f", 0, 0.3064, 0.5783]], "relaxed_in": "r²SCAN+U (U = 2.5 eV on Fe and 1.4 eV on Ti)", "starting_structure": "a calculated one from the Materials Project"}, "ground_state": {"method": "r²SCAN+U", "program": "our DFT code", "energy_above_hull_meV_per_atom": 28, "magnetic_order": "antiferromagnetic"}, "notes_on_the_results": {"notes": ["The remaining notes are on the crystal's structure and ground state.", "Another structure of this formula, one from the Materials Project in space group Cmc2_1, lies 9 meV per atom below the crystal."]}, "run_times": {"this_property": ["Our DFT code, r²SCAN+U single point with Bader charges (32 atoms, 120 k-points, spin-polarised): 54 s on 16 vCPUs (AMD EPYC)."]}}